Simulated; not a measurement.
{"formula": "LiInCr4S8", "space_group": "F-43m", "property": "orbital make-up of the electronic states", "method": {"name": "r²SCAN, with Löwdin's projections of the states", "program": "our DFT code", "known_error": "In our tests on 61 crystals, our DFT code and VASP agreed within 0.05 eV on a centre and 1 point on a share nine times in ten, but another choice of orbitals often changes a share by 10 to 60% of itself, and typically moves a centre by 0.1 eV, or by 0.3 for an early metal's d and 0.7 for a metal's p."}, "notes": ["Our DFT code projects the states on free atoms' orbitals, made orthogonal by Löwdin's method, and our own script averages over energy, so counts and shares are approximate.", "A shell's centre is the mean energy of the middle 80% of its filled states, over all its element's atoms, and its marks are the means around their 10% and 90% points. Its count includes its share of the bonds, so a formally empty shell has one too.", "Energies are from the valence-band top, and states are counted down to −17 eV. A shell may have gaps between its marks, so its centre is a mean and needn't be a level. Weight in a distant band can pull a mark far out, and the centre too.", "The shares of the highest filled and the lowest empty state are means over any states that are degenerate with them. Those within 0.3 eV can differ, since a flatter band nearby can outweigh that state.", "The rest of the states lies in shells that aren't named, such as most elements' outer s, or in no orbital, as between the atoms. Most metals' empty p shells aren't projected on, so their neighbours' counts and shares take in part of that weight.", "These states are calculated without spin–orbit coupling, which would split In 5p.", "The remaining notes are on the crystal's structure and ground state.", "r²SCAN can choose the wrong magnetic order, or give one to a crystal that really has none."], "caution": "The crystal's structure or ground state is in some doubt; see the notes after the results.", "structure": {"cell": {"a": 10.188}, "sites": [["Li", "4a", 0, 0, 0], ["In", "4c", 0.25, 0.25, 0.25], ["Cr", "16e", 0.6295, 0.6295, 0.6295], ["S", "16e", 0.3892, 0.3892, 0.3892], ["S", "16e", 0.863, 0.863, 0.863]], "relaxed_in": "r²SCAN", "starting_structure": "a calculated one from the Materials Project"}, "values": {"filled_shells": {"In 5s": {"electrons_per_atom": 0.9, "centre_eV": -6.87, "lower_mark_eV": -13.2, "upper_mark_eV": -3.0}, "In 5p": {"electrons_per_atom": 1.5, "centre_eV": null, "lower_mark_eV": null, "upper_mark_eV": -1.5}, "Cr 3d": {"electrons_per_atom": 4.7, "centre_eV": -1.94, "lower_mark_eV": -5.0, "upper_mark_eV": -0.6}, "S 3p": {"electrons_per_atom": 4.7, "centre_eV": -2.73, "lower_mark_eV": -4.7, "upper_mark_eV": -0.8}}, "shares_within_0.3_eV_of_the_valence_band_top_percent": {"S 3p": 59, "Cr 3d": 37, "the rest": 3}, "shares_within_0.3_eV_of_the_conduction_band_bottom_percent": {"Cr 3d": 38, "In 5s": 34, "S 3p": 14, "In 5p": 1, "the rest": 14}, "shares_of_the_highest_filled_state_percent": {"S 3p": 58, "Cr 3d": 38, "the rest": 3}, "shares_of_the_lowest_empty_state_percent": {"In 5s": 38, "Cr 3d": 36, "S 3p": 12, "the rest": 14}, "other_spins_edge_below_the_valence_band_top_eV": 0.28, "other_spins_edge_above_the_conduction_band_bottom_eV": 0.39, "top_and_bottom_have_opposite_spins": true}, "ground_state": {"method": "r²SCAN", "program": "our DFT code", "energy_above_hull_meV_per_atom": 0, "magnetic_order": "ferromagnetic"}, "notes_on_the_results": {"notes": ["Part of In 5p lies far down, among the s bands, which pull its lower mark down to −12.9 eV, and can pull its centre too, which comes out at −6.31 eV, so neither is given as a value.", "The remaining notes are on the crystal's structure and ground state.", "The gap depends on the magnetic order: on the k-points of the final runs in r²SCAN, an order with opposed spins at +5.9 meV per Cr has a gap about 0.7 eV wider than the given order's.", "Without a U, the gap in r²SCAN of a compound with moments on an open d shell can be several times too narrow."]}, "run_times": {"this_property": ["Our DFT code, r²SCAN single point with density of states (14 atoms, 5×5×5 k-mesh, 10×10×10 k-mesh for the density of states, spin-polarised): 19 s on 16 vCPUs (AMD EPYC)."]}}